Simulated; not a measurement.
{"formula": "ZnSe", "space_group": "F-43m", "property": "relaxed structure and ground state", "method": {"name": "r²SCAN", "program": "dft", "in_general": "The crystal is relaxed with density functional theory in a plane-wave PAW code, using r²SCAN, a meta-GGA functional, with spin. DFT starts from a learned potential's guess (PET-MAD or PET-OMat) where that lies near the starting structure, and from the starting structure too where the guess goes far. A few collinear magnetic orders are tried wherever a moment survives, and the relaxation keeps the starting symmetry unless such an order lowers it. All this is at 0 K, for perfectly ordered crystals, without zero-point energy, spin–orbit coupling, a Hubbard U or long-range dispersion forces."}, "values": {"volume_Å3_per_atom": 22.74, "density_g_per_cm3": 5.27, "formation_energy_eV_per_atom": -0.851, "cohesive_energy_eV_per_atom": 2.85, "band_gap_eV": 1.86, "least_direct_gap_eV": 1.86, "magnetic_order": "none"}, "structure": {"cell": {"a": 5.666}, "sites": [["Zn", "4a", 0, 0, 0], ["Se", "4c", 0.25, 0.25, 0.25]], "relaxed_in": "r²SCAN", "starting_structure": "a measured one from the Crystallography Open Database", "before_relaxation": {"space_group": "F-43m", "cell": {"a": 5.668}, "sites": [["Zn", "4a", 0, 0, 0], ["Se", "4c", 0.25, 0.25, 0.25]]}}, "measured": ["Measured at an unlisted temperature: a = 5.668 Å (Wyckoff, Crystal Structures, volume 1, 1963; COD 9008857). The relaxed volume is 0.1% smaller."], "notes_on_the_results": {"notes": ["Relaxed ZnSe: space group F-43m, 2 atoms in the primitive cell, 22.74 Å³ per atom, 5.27 g/cm³", "Neighbours: Zn has 4 Se at 2.45 Å [ZnSe₄ tetrahedron]. Se has 4 Zn at 2.45 Å.", "Formation energy: −0.851 eV per atom, from hcp Zn (space group P6_3/mmc) and trigonal Se (space group P3_121).", "Magnetism: no moments survive from a start with parallel spins.", "Band gap (r²SCAN): 1.86 eV, direct, at Γ."]}, "run_times": {"this_calculation": ["r²SCAN single point, 2 runs (2 atoms): 1 s (9×9×9 k-mesh) and 4 s (6×6×6 k-mesh, spin-polarised) on 4 vCPUs (Intel Xeon).", "r²SCAN relaxation (2 atoms, 6×6×6 k-mesh, 3 steps): 3 s on 4 vCPUs (Intel Xeon).", "r²SCAN single point with band energies, 2 runs (2 atoms, 6×6×6 k-mesh): 1 s (bands at 2 k-points) and 2 s (bands at 51 k-points) on 4 vCPUs (Intel Xeon).", "Together these used 44 vCPU-seconds."]}}